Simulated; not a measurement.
{"formula": "SrAg2S2", "space_group": "I4_1/amd", "property": "dielectric response", "method": {"name": "r²SCAN perturbation theory, at 0 K", "program": "dft", "known_error": "In our tests against measurements, in r²SCAN, electronic permittivities over 5, in transition metals' compounds, were typically 16% too high (12 crystals), and static ones under 20 in those compounds were 13% off (10, mostly measured at room temperature)."}, "notes": ["The indices and the reflectance, at normal incidence, hold well below the gap and above the vibrations, and the polarisability is by Clausius and Mossotti's relation. A single permittivity is a mean over directions, and the single index and the reflectance follow from the mean electronic permittivity. The principal indices are listed lowest first, and the birefringence is their spread.", "Tensors have x along a and y in the plane of a and b, and a Born tensor is that of the atom at its site's listed position, with a row for each direction of the field.", "The listed frequencies are harmonic, at Γ and transverse, with each degenerate set given once. Stability away from Γ wasn't calculated.", "The remaining notes are on the crystal's structure and ground state.", "r²SCAN puts Cu's and Ag's filled d levels too high, so such a compound's gap is typically 0.6 to 1.1 eV too narrow, and can close."], "caution": "Some of these results are doubtful; see the notes after them.", "structure": {"origin_choice": 2, "cell": {"a": 6.1, "c": 12.837}, "sites": [["Ag", "8c", 0, 0, 0], ["Sr", "4b", 0, 0.25, 0.375], ["S", "8e", 0, 0.25, 0.1432]], "relaxed_in": "r²SCAN", "starting_structure": "a calculated one, made by putting other elements into a structure from the Materials Project or the Crystallography Open Database and relaxing it with the learned potential PET-OMat"}, "values": {"static_permittivity": 12.1, "electronic_permittivity": 5.73, "ionic_permittivity": 6.39, "refractive_index": 2.39, "principal_refractive_indices": [2.391, 2.391, 2.396], "birefringence": 0.006, "reflectance_below_the_gap": 0.169, "electronic_polarisability_Å3_per_formula_unit": 17.4, "static_permittivity_tensor": [[13.4, 0, 0], [0, 13.4, 0], [0, 0, 9.52]], "electronic_permittivity_tensor": [[5.72, 0, 0], [0, 5.72, 0], [0, 0, 5.74]], "born_charges_e": [{"site": "Ag", "mean": 0.69, "tensor": [[0.48, 0, 0], [0, 0.76, 0.33], [0, 0.08, 0.81]]}, {"site": "Sr", "mean": 2.67, "tensor": [[2.6, 0, 0], [0, 2.6, 0], [0, 0, 2.8]]}, {"site": "S", "mean": -2.02, "tensor": [[-2.07, 0, 0], [0, -1.79, 0], [0, 0, -2.21]]}], "infrared_active_frequencies_cm-1": [10, 53, 62, 83, 134, 186, 281, 328], "permittivity_that_each_adds": [0.21, 2.28, 0.05, 0.7, 0.83, 1.72, 0.21, 0.38], "other_optical_frequencies_cm-1": [47, 48, 53, 77, 100, 124, 181, 224, 294, 322, 339], "highest_polar_longitudinal_frequency_cm-1": 362}, "ground_state": {"method": "r²SCAN", "program": "dft", "energy_above_hull_meV_per_atom": 5, "magnetic_order": "none"}, "notes_on_the_results": {"notes": ["Of the 6.39 that the ions add to the mean permittivity, 2.28 comes from the vibration at 53 cm⁻¹ (kinetic energy 77% Ag and 23% S), 1.72 from that at 186 cm⁻¹ (81% S and 16% Sr) and 0.83 from that at 134 cm⁻¹ (60% Sr and 33% Ag). The lowest vibration that adds 0.1 or more is at 10 cm⁻¹ (92% Ag), and adds 0.21. The polar vibrations' mean frequency, weighted by what each adds and taken over inverse squares, is 46 cm⁻¹.", "The lowest optical vibration's kinetic energy is 92% Ag, and the highest one's 75% S and 25% Ag.", "The lowest frequency is too near zero to tell whether the crystal would distort, since for such a vibration a real one under 20 cm⁻¹ can't be told from an imaginary one.", "The structure's symmetry forbids piezoelectricity."]}, "run_times": {"this_property": ["r²SCAN DFPT Γ-point phonons, permittivity and Born charges with their ground state (10 atoms, 75 k-points, further k-points of its own for the field's response): 49 s on 16 vCPUs (Intel Xeon).", "r²SCAN DFPT Γ-point phonons with their ground state (10 atoms, 245 k-points): 56 s on 16 vCPUs (Intel Xeon).", "Together these used 28 vCPU-minutes."]}}